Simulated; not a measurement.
{"formula": "NaCu2O2", "space_group": "Pnma", "property": "orbital make-up of the electronic states", "method": {"name": "r²SCAN+U (U = 3 eV on Cu), with Löwdin's projections of the states", "program": "our DFT code", "known_error": "In our tests on eleven compounds of Cr to Ni, VASP's U, which acts on other orbitals than our DFT code's, gave the d states 1 to 9 points more of the valence edge, in one made the lowest empty state another band's, and moved the d states' centre up by up to 0.4 eV and the anion's p down by up to 0.6 in the five where those were compared, while another choice of orbitals often changes a share by 10 to 60% of itself."}, "notes": ["Our DFT code projects the states on free atoms' orbitals, made orthogonal by Löwdin's method, and our own script averages over energy, so counts and shares are approximate.", "A shell's centre is the mean energy of the middle 80% of its filled states, over all its element's atoms, and its marks are the means around their 10% and 90% points. Its count includes its share of the bonds, so a formally empty shell has one too.", "What a shell has below the lowest energy that is counted, as in the 2s bands of N, O and F, is left out, so its count can be short.", "Energies are from the valence-band top, and states are counted down to −12 eV. A shell may have gaps between its marks, so its centre is a mean and needn't be a level. Weight in a distant band can pull a mark far out, and the centre too.", "The U lowers the filled states of the shell that it acts on and raises the empty ones, so these figures depend on its size.", "The shares of the highest filled and the lowest empty state are means over any states that are degenerate with them. Those within 0.3 eV can differ, since a flatter band nearby can outweigh that state.", "The rest of the states lies in shells that aren't named, such as most elements' outer s, or in no orbital, as between the atoms. Most metals' empty p shells aren't projected on, so their neighbours' counts and shares take in part of that weight.", "The remaining notes are on the crystal's structure and ground state.", "In our tests on ten oxides and oxychlorides of divalent Cu, the gap in r²SCAN with a U missed measured ones by 0.4 eV on average, and was from 1.0 too narrow to 0.4 too wide.", "r²SCAN+U can choose the wrong magnetic order, or give one to a crystal that really has none."], "caution": "The crystal's structure or ground state is in some doubt; see the notes after the results.", "structure": {"cell": {"a": 6.139, "b": 2.924, "c": 13.163}, "sites": [["Na", "4c", 0.1496, 0.25, 0.0771], ["Cu", "4c", 0.1097, 0.25, 0.7574], ["Cu", "4c", 0.1367, 0.25, 0.3899], ["O", "4c", 0.0764, 0.25, 0.6179], ["O", "4c", 0.1451, 0.25, 0.8981]], "relaxed_in": "r²SCAN+U (U = 3 eV on Cu)", "starting_structure": "a calculated one from the Materials Project"}, "values": {"filled_shells": {"Cu 3d": {"electrons_per_atom": 9.5, "centre_eV": -3.39, "lower_mark_eV": -5.6, "upper_mark_eV": -1.5}, "O 2p": {"electrons_per_atom": 5.2, "centre_eV": -3.51, "lower_mark_eV": -6.0, "upper_mark_eV": -1.0}}, "shares_within_0.3_eV_of_the_valence_band_top_percent": {"O 2p": 49, "Cu 3d": 44, "the rest": 7}, "shares_within_0.3_eV_of_the_conduction_band_bottom_percent": {"Cu 3d": 61, "O 2p": 32, "the rest": 7}, "shares_of_the_highest_filled_state_percent": {"O 2p": 72, "Cu 3d": 27, "the rest": 1}, "shares_of_the_lowest_empty_state_percent": {"Cu 3d": 62, "O 2p": 28, "the rest": 10}}, "ground_state": {"method": "r²SCAN+U", "program": "our DFT code", "energy_above_hull_meV_per_atom": 0, "magnetic_order": "antiferromagnetic"}, "notes_on_the_results": {"notes": ["The remaining notes are on the crystal's structure and ground state.", "The electrons with a U may settle in several states, and this is the lowest that a search found in this cell."]}, "run_times": {"this_property": ["Our DFT code, r²SCAN+U single point with density of states (40 atoms, 81 k-points, 475-point k-mesh for the density of states, spin-polarised): 5.7 min on 16 vCPUs (AMD EPYC)."]}}